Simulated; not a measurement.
{"series": "surface segregation, as the crystal changes (dopant: Te; its sublattice: anion sites; face: (001)-2×2; cover: H)", "what_changes": "the crystal", "about": "These values are gathered from the members' own records, and the series may have further members that aren't given here. A pair of members is compared in the methods that have both. The methods disagree on it if two put it in opposite orders, each by more than any stated margin, and it's otherwise too close to tell if one is within that margin. Signs are counted likewise. A percentage is null where the mean size is within the margin. Agreement between methods doesn't show that they're right.", "quantities": [{"quantity": "the segregation energy from a deep layer to the lowest site in the outermost layer of the atoms that it replaces, with any cover left in place, in eV", "methods_and_checks": ["Plane-wave PAW DFT on slabs in the DFT code, with no zero-point terms. The structures were relaxed with r²SCAN+rVV10, and any other method is a single point on those. This sort of step missed our check against measurements. Against 6 measured segregation enthalpies on Si(001) and Ge(001), r²SCAN+rVV10 was off by 0.29 eV on average (53% of their mean size), and too low in 4. On the same structures the error was 0.30 eV (53%) in HSE06-D3(BJ), 0.26 eV (47%) in rev-vdW-DF2, 0.28 eV (51%) in RPBE. Of 9 differences over 0.3 eV between those cases, r²SCAN+rVV10 had the right sign in 8, and was off by 0.39 eV (72%) on average. The references are all one laboratory's, from growth that may not have reached equilibrium, and no compound was checked. RPBE has no dispersion term, so can put a state that dispersion binds, as it does a large adsorbed molecule, far too high. The methods' agreement is therefore also counted without it. "], "members": [{"member": "GaP", "note": "Its own record lists a doubt. On a finer k-mesh, r²SCAN+rVV10 gives -1.66 eV. The program warned of one of its states in HSE06-D3(BJ).", "r²SCAN+rVV10": -1.72, "HSE06-D3(BJ)": -1.63, "rev-vdW-DF2": -1.58, "RPBE": -1.69}, {"member": "InP", "note": "Its own record lists a doubt. On a finer k-mesh, r²SCAN+rVV10 gives -0.94 eV.", "r²SCAN+rVV10": -1.02, "HSE06-D3(BJ)": -1.06, "rev-vdW-DF2": -0.65, "RPBE": -0.7}], "agreement": {"margin": 0.03, "all methods but RPBE": {"on_each_member's_sign": {"agree": 2, "disagree": 0}, "on_each_pair's_order": {"agree": 1, "disagree": 0}}, "all methods": {"on_each_member's_sign": {"agree": 2, "disagree": 0}, "on_each_pair's_order": {"agree": 1, "disagree": 0}}, "HSE06-D3(BJ) against r²SCAN+rVV10": {"on_each_member's_sign": {"agree": 2, "disagree": 0}, "on_each_pair's_order": {"agree": 1, "disagree": 0}, "mean_difference": 0.025, "mean_absolute_difference_as_percent_of_the_mean_size": 4.7, "mean_absolute_difference_in_changes_between_members_as_percent_of_their_mean_size": 18.6}, "rev-vdW-DF2 against r²SCAN+rVV10": {"on_each_member's_sign": {"agree": 2, "disagree": 0}, "on_each_pair's_order": {"agree": 1, "disagree": 0}, "mean_difference": 0.255, "mean_absolute_difference_as_percent_of_the_mean_size": 18.6, "mean_absolute_difference_in_changes_between_members_as_percent_of_their_mean_size": 32.9}, "RPBE against r²SCAN+rVV10": {"on_each_member's_sign": {"agree": 2, "disagree": 0}, "on_each_pair's_order": {"agree": 1, "disagree": 0}, "mean_difference": 0.175, "mean_absolute_difference_as_percent_of_the_mean_size": 12.8, "mean_absolute_difference_in_changes_between_members_as_percent_of_their_mean_size": 41.4}}}, {"quantity": "the segregation energy from a deep layer to the lowest site in the second outermost layer of the atoms that it replaces, with any cover left in place, in eV", "methods_and_checks": ["Plane-wave PAW DFT on slabs in the DFT code, with no zero-point terms. The structures were relaxed with r²SCAN+rVV10, and any other method is a single point on those. This sort of step missed our check against measurements. Against 6 measured segregation enthalpies on Si(001) and Ge(001), r²SCAN+rVV10 was off by 0.29 eV on average (53% of their mean size), and too low in 4. On the same structures the error was 0.30 eV (53%) in HSE06-D3(BJ), 0.26 eV (47%) in rev-vdW-DF2, 0.28 eV (51%) in RPBE. Of 9 differences over 0.3 eV between those cases, r²SCAN+rVV10 had the right sign in 8, and was off by 0.39 eV (72%) on average. The references are all one laboratory's, from growth that may not have reached equilibrium, and no compound was checked. RPBE has no dispersion term, so can put a state that dispersion binds, as it does a large adsorbed molecule, far too high. The methods' agreement is therefore also counted without it. "], "members": [{"member": "GaP", "note": "Its own record lists a doubt. On a finer k-mesh, r²SCAN+rVV10 gives -0.35 eV. The program warned of one of its states in HSE06-D3(BJ).", "r²SCAN+rVV10": -0.39, "HSE06-D3(BJ)": -0.28, "rev-vdW-DF2": -0.5, "RPBE": -0.57}, {"member": "InP", "note": "Its own record lists a doubt. On a finer k-mesh, r²SCAN+rVV10 gives -0.27 eV.", "r²SCAN+rVV10": -0.3, "HSE06-D3(BJ)": -0.3, "rev-vdW-DF2": -0.24, "RPBE": -0.24}], "agreement": {"margin": 0.03, "all methods but RPBE": {"on_each_member's_sign": {"agree": 2, "disagree": 0}, "on_each_pair's_order": {"agree": 0, "disagree": 0, "too_close_to_tell": 1}}, "all methods": {"on_each_member's_sign": {"agree": 2, "disagree": 0}, "on_each_pair's_order": {"agree": 0, "disagree": 0, "too_close_to_tell": 1}}, "HSE06-D3(BJ) against r²SCAN+rVV10": {"on_each_member's_sign": {"agree": 2, "disagree": 0}, "on_each_pair's_order": {"agree": 0, "disagree": 0, "too_close_to_tell": 1}, "mean_difference": 0.055, "mean_absolute_difference_as_percent_of_the_mean_size": 15.9, "mean_absolute_difference_in_changes_between_members_as_percent_of_their_mean_size": 122.2}, "rev-vdW-DF2 against r²SCAN+rVV10": {"on_each_member's_sign": {"agree": 2, "disagree": 0}, "on_each_pair's_order": {"agree": 1, "disagree": 0}, "mean_difference": -0.025, "mean_absolute_difference_as_percent_of_the_mean_size": 24.6, "mean_absolute_difference_in_changes_between_members_as_percent_of_their_mean_size": 188.9}, "RPBE against r²SCAN+rVV10": {"on_each_member's_sign": {"agree": 2, "disagree": 0}, "on_each_pair's_order": {"agree": 1, "disagree": 0}, "mean_difference": -0.06, "mean_absolute_difference_as_percent_of_the_mean_size": 34.8, "mean_absolute_difference_in_changes_between_members_as_percent_of_their_mean_size": 266.7}}}]}